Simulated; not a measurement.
{"formula": "Ca2Si", "space_group": "Pnma", "property": "point defect", "of": {"defect": "interstitial Si"}, "method": {"name": "DD-RSH-CAM supercell at one k-point, with the atoms held where r²SCAN left them after a search in PBEsol, and corrected for its size", "program": "VASP 6.6.1, with our DFT code for the band gap and the permittivities, our DFT code for the step to the valence-band top, and pydefect 0.10.1 for the correction", "known_error": "This sort of defect wasn't checked systematically, but donors' levels deeper than 0.1 eV were 0.4 eV from measured ones on average, and anion vacancies' 0.2 eV. Any check of this hybrid's levels against measurement, here or in the notes, used r²SCAN's step from the supercell's highest filled level to the valence-band top. None was repeated with the hybrid's own step, which is used here. That step is calculated in our DFT code, and is taken to be the same in VASP."}, "notes": ["Those differ slightly, which adds to the error of any difference between the runs, and can by itself fail a check.", "Charges from +4 to 0 were calculated, in a supercell of 48 atoms whose images lie 11.8 Å apart. There, at one mean-value k-point, away from Γ, VASP relaxed 23 defect structures with PBEsol, and then, with r²SCAN, the best at each charge that the defect held. A relaxation stops, often at its first step in the second functional, once it is predicted to gain under 4 meV more in the first or 8 meV in the second, and that gain is counted. One that runs out of steps may have up to 50 meV left. The size correction (after Kumagai and Oba) uses a static permittivity of 23 to 27 by axis, from our DFT code's perturbation theory with r²SCAN. That functional gives this crystal a direct gap of only 0.54 eV, so the permittivity is a rough one, from a coarse k-mesh that avoids the points of high symmetry.", "Each charge's spin was chosen in PBEsol, at a k-point that splits degenerate levels, so a higher one may be the true one. Only its likeliest places were calculated, so a lower one may have been missed. Only the nearest neighbours are listed, so longer bonds may be left out."], "caution": "Some of these results are doubtful; see the notes after them.", "structure": {"cell": {"a": 7.619, "b": 4.815, "c": 9.007}, "sites": [["Ca", "4c", 0.0194, 0.25, 0.1776], ["Ca", "4c", 0.1537, 0.25, 0.5751], ["Si", "4c", 0.2534, 0.25, 0.8958]], "relaxed_in": "r²SCAN", "starting_structure": "a calculated one from the Materials Project"}, "values": {"host_band_gap_eV": 0.67, "stable_charges": null, "transition_levels": [{"charges": "+2/+1", "above_valence_band_eV": 0.02, "below_conduction_band_eV": 0.65}, {"charges": "+1/0", "above_valence_band_eV": 0.36, "below_conduction_band_eV": 0.31}]}, "ground_state": {"method": "r²SCAN", "program": "our DFT code", "energy_above_hull_meV_per_atom": 0, "magnetic_order": "none"}, "notes_on_the_results": {"notes": ["VASP then ran DD-RSH-CAM on three of the defect's structures and on the perfect cell, with the atoms held. Those are the states that were stable in r²SCAN or might become so, and the hybrid hasn't tested any other charge. The valence-band top is the perfect cell's highest level, moved by DD-RSH-CAM's own step from its k-point to the true top, and the gap of 0.7 eV is DD-RSH-CAM's by our DFT code. The step from the perfect cell's highest filled level to the valence-band top is 0.16 eV, by two DD-RSH-CAM runs in our DFT code on r²SCAN's structures: the perfect supercell at its one k-point, and the crystal's own cell on a k-mesh. Having only one k-point shifts that level, usually downwards through the exact exchange, and counting the step from it cancels that error. DD-RSH-CAM's share of exact exchange falls from 100% at short range to 8% at long range, which is the inverse of the crystal's electronic permittivity, and is half way between at 0.4 Å.", "The study in r²SCAN has these doubts. A separate search, for the crystal's doping limits, found this defect lower, with a formation energy at the valence-band top of 2.55 eV at a charge of −1 and 3.16 eV at −2. So which charges are stable isn't settled, nor is any level or energy that this undercuts. The hybrid ran only on its structures, so a level beside a charge of −1 and −2 isn't settled here either.", "As the Fermi level rises through the gap, the defect's charge seems to go from +2 to +1, then 0. (+2/+1) lies 0.02 eV above the valence-band top and 0.65 eV below the conduction-band bottom. (+1/0) lies 0.36 eV above the valence-band top and 0.31 eV below the conduction-band bottom. No negative state was found to be stable in the gap.", "Counting from the valence-band top, the study from r²SCAN's energies, in HSE06's gap of 0.7 eV, has (+2/+1) at 0.03 eV; (+1/0) at 0.41 eV. That puts (+2/+1) 0.68 eV and (+1/0) 0.30 eV below HSE06's conduction-band bottom.", "At a charge of +2, it has 2 Si at 2.28 to 2.40 Å and 1 Ca at 2.77 Å. At a charge of +1, with one unpaired electron and 33% of the atoms' spin on one Si, it has 2 Si at 2.31 to 2.45 Å and 1 Ca at 2.77 Å. At a charge of 0, it has 2 Si at 2.35 to 2.48 Å and 3 Ca at 2.75 to 2.79 Å.", "No run was made at a negative charge, since the search stops where PBEsol shows no level of the defect's own for more electrons, so such a state isn't ruled out. That near the valence-band top, and at so high a charge, (+2/+1) may not lie in the gap at all, given the error of the correction for the cell's size. Not every starting structure settled in the search for a distortion that traps an electron at a charge of +2, so a lower state at a charge of +1 may have been missed.", "The remaining notes are on the crystal's structure and ground state.", "At its size, the gap in r²SCAN is typically 20 to 40% too narrow, by our tests, and can be under half the real one."]}, "run_times": {"this_property": ["Our DFT code, r²SCAN DFPT permittivity and Born charges with their ground state (12 atoms, 120 k-points, further k-points of its own for the field's response): 69 s on 16 vCPUs (AMD EPYC).", "Our DFT code, RPA@r²SCAN dielectric matrix at one q-point with its ground state (12 atoms, 2 k-points, 1,378 empty bands, 150 eV screening cutoff): 30 s on 16 vCPUs (AMD EPYC).", "Our DFT code, DD-RSH-CAM single point (12 atoms, 54 k-points): 99 s on 16 vCPUs (AMD EPYC).", "Our DFT code, DD-RSH-CAM's screened stand-in single point with band energies (12 atoms, 54 k-points, bands at 2 k-points): 1.9 min on 16 vCPUs (AMD EPYC).", "Our DFT code, r²SCAN single point (12 atoms, 45 k-points): 7 s on 4 vCPUs (AMD EPYC).", "Our DFT code, HSE06 single point with band energies (12 atoms, 54 k-points, bands at 2 k-points): 88 s on 16 vCPUs (AMD EPYC).", "Our DFT code, r²SCAN single point with band energies (12 atoms, 72 k-points, bands at 4 k-points): 14 s on 4 vCPUs (AMD EPYC).", "Our DFT code, r²SCAN DFPT permittivity and Born charges with their ground state (12 atoms, 45 k-points): 2.3 min on 16 vCPUs (AMD EPYC).", "Our DFT code, r²SCAN DFPT Γ-point phonons with their ground state (12 atoms, 45 k-points): 6.8 min on 16 vCPUs (AMD EPYC).", "pydefect, finite-size charge corrections, 22 runs: 2 to 3 s each on 4 vCPUs, summing to 46 s.", "Our DFT code, DD-RSH-CAM single point of the perfect supercell for the step to the valence-band top (48 atoms, 1 k-point): 30 s on 16 vCPUs (Intel Xeon).", "Our DFT code, DD-RSH-CAM single point with band edges for the step to the valence-band top (12 atoms, 60 k-points): 29 s on 16 vCPUs (Intel Xeon).", "Its runs, timed or not, include those on the perfect crystal, and the semilocal search for the defect's structures."]}}